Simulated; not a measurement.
{"formula": "La2AuO4", "space_group": "I4/mmm", "property": "phonon spectrum", "method": {"name": "harmonic phonons by finite displacements in r²SCAN", "program": "Our DFT code for the forces and phonopy 4.13 for the interpolation, with our own scripts for the force constants and sums", "known_error": "In our tests of r²SCAN, 11 of 136 crystals with a measured structure had an imaginary mode, and in 7 crystals whose lowest mode was at 20i to 73i cm⁻¹, VASP's lay within 9 cm⁻¹ of it."}, "notes": ["The force constants are from frozen waves at 4 distinct wavevectors, on a superlattice that is at least 8 Å across.", "The electrons are smeared by 0.15 eV, which weakens any anomaly that comes from the Fermi surface.", "The zone's boundary is listed only where a wave doubles the cell.", "In a metal an imaginary mode can depend on the functional: in our test on a compound without moments, one of about 70i cm⁻¹ in r²SCAN was a real 75 in PBEsol.", "The k-points can move a metal's low modes far: in our tests a denser mesh raised one by half in one metal, and made a large imaginary one real in another.", "The dispersion's lines are in the reciprocal axes of the conventional cell, and run from Γ up to the wave that doubles the primitive cell. A point with * is interpolated, which is least sure for the lowest branches, and can make a real mode imaginary. On a superlattice under 10 Å across, a low mode with * can be off by half or more, as one was in our test of HfVGe.", "A negative frequency is an imaginary one.", "Wavevectors q are in the reciprocal axes of the conventional cell.", "The values leave out spin–orbit coupling."], "caution": "Some of these results are doubtful; see the notes after them.", "structure": {"cell": {"a": 4.173, "c": 12.402}, "sites": [["La", "4e", 0, 0, 0.3476], ["Au", "2a", 0, 0, 0], ["O", "4c", 0, 0.5, 0], ["O", "4d", 0, 0.5, 0.25]], "relaxed_in": "r²SCAN", "starting_structure": "a calculated one from the Alexandria database"}, "values": {"has_imaginary_modes": true, "most_imaginary_frequency_cm-1": -130, "most_imaginary_at": "q = (1/2, 1/2, 0)", "highest_frequency_cm-1": 585, "optical_frequencies_at_gamma_cm-1": [59, 71, 71, 116, 116, 170, 170, 182, 210, 211, 276, 276, 302, 401, 401, 447, 585, 585], "frequencies_at_zone_boundary_cm-1": {"q = (1/2, 1/2, 0)": [-130, 75, 79, 109, 118, 131, 155, 171, 173, 196, 217, 226, 246, 248, 250, 294, 312, 407, 458, 503, 516], "q = (0, 0, 1)": [42, 42, 47, 50, 50, 112, 112, 112, 133, 174, 180, 180, 273, 273, 311, 332, 402, 402, 466, 585, 585], "q = (1/2, 0, 1/2)": [59, 89, 89, 90, 96, 97, 143, 147, 153, 168, 188, 213, 219, 335, 341, 343, 343, 432, 454, 462, 585]}, "dispersion_cm-1": {"(ζ, 0, 0)": {"ζ = 0": [0, 0, 0, 59, 71, 71, 116, 116, 170, 170, 182, 210, 211, 276, 276, 302, 401, 401, 447, 585, 585], "ζ = 1/4*": [-30, 55, 60, 81, 103, 111, 112, 141, 157, 167, 171, 212, 217, 292, 296, 369, 385, 396, 450, 518, 585], "ζ = 1/2*": [53, 65, 89, 96, 97, 110, 143, 149, 155, 160, 179, 217, 228, 337, 341, 342, 343, 432, 455, 461, 585], "ζ = 3/4*": [49, 69, 70, 81, 86, 107, 114, 141, 162, 165, 167, 200, 272, 294, 307, 379, 385, 405, 453, 518, 585], "ζ = 1": [42, 42, 47, 50, 50, 112, 112, 112, 133, 174, 180, 180, 273, 273, 311, 332, 402, 402, 466, 585, 585]}, "(ζ, ζ, 0)": {"ζ = 0": [0, 0, 0, 59, 71, 71, 116, 116, 170, 170, 182, 210, 211, 276, 276, 302, 401, 401, 447, 585, 585], "ζ = 1/8*": [-31, 34, 53, 79, 83, 89, 124, 126, 157, 178, 178, 209, 218, 267, 315, 321, 389, 408, 444, 564, 569], "ζ = 1/4*": [-38, 62, 62, 66, 112, 133, 139, 145, 150, 170, 171, 209, 236, 256, 324, 349, 379, 418, 470, 508, 528], "ζ = 3/8*": [-100, 45, 74, 92, 127, 131, 150, 161, 170, 180, 199, 214, 245, 250, 289, 310, 333, 441, 480, 491, 495], "ζ = 1/2": [-130, 75, 79, 109, 118, 131, 155, 171, 173, 196, 217, 226, 246, 248, 250, 294, 312, 407, 458, 503, 516]}, "(0, 0, ζ)": {"ζ = 0": [0, 0, 0, 59, 71, 71, 116, 116, 170, 170, 182, 210, 211, 276, 276, 302, 401, 401, 447, 585, 585], "ζ = 1/4*": [12, 12, 30, 64, 69, 69, 116, 116, 172, 172, 195, 198, 214, 276, 276, 308, 401, 401, 450, 585, 585], "ζ = 1/2*": [24, 24, 43, 64, 64, 83, 114, 114, 171, 175, 175, 190, 255, 275, 275, 320, 401, 401, 458, 585, 585], "ζ = 3/4*": [35, 35, 46, 57, 57, 103, 113, 113, 144, 179, 179, 180, 273, 273, 295, 328, 402, 402, 464, 585, 585], "ζ = 1": [42, 42, 47, 50, 50, 112, 112, 112, 133, 174, 180, 180, 273, 273, 311, 332, 402, 402, 466, 585, 585]}}, "density_of_states": {"bin_width_cm-1": 40, "percent_of_modes": [1, 12, 11, 14, 11, 8, 5, 5, 7, 4, 4, 6, 4, 2, 3], "percent_imaginary": 1.7}, "mean_frequency_cm-1": null, "zero_point_energy_meV_per_atom": null, "vibrational_entropy_J_per_K_mol_atoms": null, "isochoric_heat_capacity_J_per_K_mol_atoms": null}, "ground_state": {"method": "r²SCAN", "program": "our DFT code", "energy_above_hull_meV_per_atom": 93, "magnetic_order": "none"}, "notes_on_the_results": {"notes": ["The imaginary modes weren't calculated again with more k-points, although too few can make one where the bands are steep.", "There are imaginary modes at 1 of the 4 wavevectors that were calculated. The lowest calculated mode is 130i cm⁻¹ at q = (1/2, 1/2, 0). It has 100% of its kinetic energy on O, and moves the atoms mostly perpendicular to c. O moves furthest. So the crystal, as calculated, would distort at 0 K, unless zero-point motion prevents it. Heat can make such a structure stable, which harmonic phonons can't show.", "The sums over the modes don't count as values, since they need every mode to be real. With every imaginary mode, which is 1.7% of all, taken as a real one of the same size, the sums over the zone give a mean frequency of 236 cm⁻¹, a zero-point energy of 44.0 meV per atom, and at 298 K an entropy of 29.3 and a heat capacity of 21.8 J/(K·mol of atoms).", "It's calculated as a metal, without LO–TO splitting, so if the real crystal has a gap, the top of each band of modes may be too low."]}, "run_times": {"this_property": ["Our DFT code, r²SCAN single point (7 atoms, 800 k-points): 34 s on 4 vCPUs (Intel Xeon).", "Our DFT code, r²SCAN single point, 23 runs: from 10 s (7 atoms, 800 k-points) to 56 s (14 atoms, 400 k-points) on 16 vCPUs, summing to 10 min.", "phonopy, phonon spectrum and thermal properties from given force constants (7 atoms): 2 s on 4 vCPUs (Intel Xeon).", "phonopy, phonon density of states from given force constants (7 atoms): 2 s on 4 vCPUs (Intel Xeon).", "phonopy, phonon dispersion from given force constants (7 atoms): 1 s on 4 vCPUs (Intel Xeon).", "Together these used 2.7 vCPU-hours."]}}